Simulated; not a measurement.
{"formula": "CdSe", "space_group": "P6_3mc", "property": "a dopant's or impurity's charge states, levels and formation energy", "of": {"defect": "Pb on Cd's site"}, "series": ["Guests on Cd's site in CdSe (P6_3mc)", "Pb on Cd's site in different crystals"], "results": {"r²SCAN+rVV10": {"method": {"name": "r²SCAN+rVV10 supercell at one k-point, searched from several starting structures in PBEsol, corrected for its size, and set against HSE06's band edges, with the energies of the states that are stable or nearly so from a larger supercell of 96 atoms at four k-points", "program": "VASP 6.6.1 for the supercells and the alignment of the band edges, and our DFT code for the host's permittivities, gap in HSE06 and competing phases, with our own scripts for the search, the relaxations and the size correction", "known_error": "As it's run here, against 16 measured levels of s and p elements on a site (12 in Si or Ge), this method was 0.09 eV off on average, or 7% of the gap (34% at worst), where guessing mid-gap is 31% off. That passed our mark. It gave no value for 2 more. The tests of the method as it's run here weren't blind: the calculation, and our rules for which values count, were refined after results on those cases had been seen, though nothing was fitted to them. Formation energies were checked only for 8 interstitial 3d metals in Si, and were 0.43 eV (16%) from measured ones on average, and mostly too low.", "formation_energies": "They are VASP's, all raised by 0.01 eV, which is our DFT code's difference from it on single points at a charge of 0, each with its own elements. That is because VASP's PAW files here are lighter."}, "values": {"host_band_gap_in_HSE06_eV": 1.58, "stable_charges": [2, 1, 0], "further_charges_may_be_stable": true, "transition_levels": [{"charges": "+2/+1", "above_valence_band_eV": 0.16, "below_conduction_band_eV": 1.43}, {"charges": "+1/0", "above_valence_band_eV": 0.65, "below_conduction_band_eV": 0.93}], "formation_energy_with_fermi_level_at_valence_band_top_eV": {"+2": 0.06, "+1": 0.21, "0": 0.86}, "formation_energy_with_fermi_level_in_mid_gap_eV": 0.86, "growth_for_these_energies": {"favours_the_defect": "most", "chemical_potentials_from_elements_at_0_K_eV": {"Pb": -1.33, "Cd": -1.45}, "in_equilibrium_with": ["solid PbSe from the Materials Project"]}, "unpaired_electrons": {"+2": 0, "+1": 1, "0": 0}, "capture_of_a_carrier": {"check_of_the_relaxation_energy": {"method": "r²SCAN+rVV10 in VASP, on its own structures, corrected for each cell's size", "in_the_first_supercell_at_one_k_point_eV": 0.28, "in_96_atoms_with_four_k_points_eV": 0.3}, "charge_before": 1, "captures": "electron", "zero_phonon_line_eV": 0.93, "relaxation_energy_eV": 0.28, "mean_phonon_energy_meV": 20, "huang_rhys_factor": 13.6, "classical_barrier_to_nonradiative_capture_eV": 0.39, "emission_peak_if_radiative_eV": 0.66, "emission_width_at_300_K_eV": 0.29}}, "bader_charges": {"method": "Bader's partition of r²SCAN+rVV10's density in our DFT code, on VASP's structures and spins, in units of e. They are usually much smaller than formal charges.", "by_the_cell's_charge": {"+2": {"guest": 1.04, "atom_that_it_replaces": 0.82, "nearest_neighbours": [{"element": "Se", "count": 4, "mean_charge": -0.66, "in_the_perfect_crystal": -0.82}]}, "+1": {"guest": 0.97, "atom_that_it_replaces": 0.82, "nearest_neighbours": [{"element": "Se", "count": 4, "mean_charge": -0.75, "in_the_perfect_crystal": -0.82}]}, "0": {"guest": 0.93, "atom_that_it_replaces": 0.82, "nearest_neighbours": [{"element": "Se", "count": 4, "mean_charge": -0.84, "in_the_perfect_crystal": -0.82}]}}}, "second_code": {"method": "Our DFT code repeated the stable states in r²SCAN+rVV10 as single points on VASP's structures and spins, with its own PAW files and its own energies of the elements. It then searched each for a lower electronic state, with the spin free and the atoms held. The structures, the band edges, any change in a larger supercell and any hydrogen-like estimate are taken from the first calculation, so those aren't checked.", "levels_above_valence_band": {"(+2/+1)": {"VASP_eV": 0.16, "dft_eV": 0.17, "difference_as_percent_of_the_gap": 0.7}, "(+1/0)": {"VASP_eV": 0.65, "dft_eV": 0.66, "difference_as_percent_of_the_gap": 0.3}}, "formation_energy_from_the_elements_in_mid_gap": {"VASP_eV": 0.98, "dft_eV": 0.99, "difference_as_percent": 0.9}, "search_by_charge": {"+2": "It found no state more than 0.05 eV lower.", "+1": "It found no state more than 0.05 eV lower.", "0": "It found no state more than 0.05 eV lower."}}, "g0w0": {"method": "Our DFT code ran G₀W₀ from r²SCAN, without spin–orbit coupling, on the host's own cell, with a k-mesh of 4×4×3, and on the defect's closed shells, with the supercell's 48 sites and one k-point. A closed shell's quasiparticle gives the level with the atoms held, and our own code corrects that for the cell's size, taking its charge as a point. VASP's energy of the relaxation that follows is added where an electron leaves, and subtracted where one arrives. A level that takes several electrons at once is the mean of its steps. These levels weren't converged in the cell's size or checked against measurements, and a d or f level can depend strongly on the functional from which G₀W₀ starts.", "host's_gap_eV": 1.81, "levels": {"(+2/+1)": {"r²SCAN+rVV10's_level_as_percent_of_HSE06's_gap": 10, "G₀W₀'s_level_above_its_valence_band_eV": 0.31, "as_percent_of_its_gap": 17, "steps": [{"from_charge": 2, "to_charge": 1, "G₀W₀'s_level_with_the_atoms_held_eV": 0.64, "r²SCAN+rVV10's_relaxation_energy_eV": 0.3, "change_in_a_larger_supercell_eV": -0.03}]}, "(+1/0)": {"r²SCAN+rVV10's_level_as_percent_of_HSE06's_gap": 41, "G₀W₀'s_level_above_its_valence_band_eV": 0.77, "as_percent_of_its_gap": 43, "steps": [{"from_charge": 0, "to_charge": 1, "G₀W₀'s_level_with_the_atoms_held_eV": 0.54, "r²SCAN+rVV10's_relaxation_energy_eV": 0.26, "change_in_a_larger_supercell_eV": -0.02}]}}}}, "HSE06": {"method": {"name": "HSE06 supercell at one k-point, with the atoms relaxed from where r²SCAN+rVV10 left them after a search in PBEsol, and corrected for its size, with r²SCAN+rVV10's changes of energy in a larger supercell of 96 atoms at four k-points", "program": "Our DFT code, after the semilocal runs in VASP 6.6.1, with our own scripts for the search, the relaxations and the size correction", "known_error": "As it's run here, against 18 measured levels of s and p elements on a site (13 in Si or Ge), this method was 0.08 eV off on average, or 9% of the gap (36% at worst), and mostly too high, where guessing mid-gap is 32% off. That passed our mark. The tests of the method as it's run here weren't blind: the calculation, and our rules for which values count, were refined after results on those cases had been seen, though nothing was fitted to them."}, "values": {"host_band_gap_eV": 1.58, "stable_charges": [2, 1, 0], "further_charges_may_be_stable": true, "transition_levels": [{"charges": "+2/+1", "above_valence_band_eV": 0.26, "below_conduction_band_eV": 1.33}, {"charges": "+1/0", "above_valence_band_eV": 0.67, "below_conduction_band_eV": 0.91}]}}, "DD-RSH-CAM": {"method": {"name": "DD-RSH-CAM supercell at one k-point, with the atoms relaxed from where r²SCAN+rVV10 left them after a search in PBEsol, and corrected for its size, with r²SCAN+rVV10's changes of energy in a larger supercell of 96 atoms at four k-points", "program": "Our DFT code, after the semilocal runs in VASP 6.6.1, with our own scripts for the search, the relaxations and the size correction", "known_error": "As it's run here, against 16 measured levels of s and p elements on a site (13 in Si or Ge), this method was 0.10 eV off on average, or 10% of the gap (42% at worst), and mostly too high, where guessing mid-gap is 31% off. That passed our mark. It gave no value for 2 more. The tests of the method as it's run here weren't blind: the calculation, and our rules for which values count, were refined after results on those cases had been seen, though nothing was fitted to them."}, "values": {"host_band_gap_eV": 2.1, "stable_charges": [2, 1, 0], "further_charges_may_be_stable": true, "transition_levels": [{"charges": "+2/+1", "above_valence_band_eV": 0.58, "below_conduction_band_eV": 1.52}, {"charges": "+1/0", "above_valence_band_eV": 0.99, "below_conduction_band_eV": 1.11}]}}}, "formation_energy_from_the_elements_in_mid_gap": {"about": "The guest comes from its element at 0 K, and any atom that it replaces returns to its own, so no compound limits their chemical potentials. The Fermi level is in the middle of HSE06's gap, and each method has its own lowest charge there. The elements have r²SCAN's structures and magnetic orders in each method, but for weak moments and moves worth under 0.05 eV, and any change that r²SCAN found in a larger supercell is added in each. Unless it's noted otherwise, the r²SCAN and rev-vdW-DF2 values are VASP's, shifted by our DFT code's difference from it on single points in r²SCAN. The HSE06 value comes from the same code and supercells as its levels, with no dispersion forces. The rev-vdW-DF2 value comes from single points in VASP on r²SCAN's structures and spins, at each charge within 0.5 eV of the lowest in r²SCAN. HSE06's and rev-vdW-DF2's formation energies haven't been checked against measurements.", "r²SCAN+rVV10": {"program": "VASP, shifted towards our DFT code", "charge": 0, "energy_eV": 0.99}, "HSE06": {"program": "our DFT code", "charge": 0, "energy_eV": 1.16, "by_charge_with_fermi_level_at_valence_band_top_eV": {"+2": 0.23, "+1": 0.49, "0": 1.16}}, "rev-vdW-DF2": {"program": "VASP, shifted towards our DFT code", "charge": 0, "energy_eV": 0.94}, "agreement": {"on_the_sign": "they agree", "spread_eV": 0.22, "spread_as_percent_of_the_mean_size": 21}}, "explaining_quantities": {"about": "These are for the first supercell, and the charges that came out stable, except those whose energy is only an estimate. Each functional relaxes from the last one's structure, and stops once it's predicted to gain under 8 meV more (16 in r²SCAN, after its first step), so distances may be a few hundredths of an Å off its own minimum, or still the last one's. One k-point can split bonds that should be equal, by as much as 6% for a soft centre in a narrow gap, and so a splitting of that size doesn't show a real distortion. A guest's move off its site may be false too. Orbitals are Kohn–Sham ones at the supercell's one k-point, which misses the band edges, and count from that functional's own valence-band top with no correction for the cell's charge, so they aren't transition levels. The nearest atoms needn't all be bonded.", "host_band_edges_on_r²SCAN+rVV10's_structure_with_the_mean_potentials_aligned": {"r²SCAN+rVV10": {"valence_band_top_eV": 0.0, "conduction_band_bottom_eV": 1.07}, "HSE06": {"valence_band_top_eV": -0.29, "conduction_band_bottom_eV": 1.3}}, "host_static_permittivity_in_r²SCAN_principal_values": [9.4, 9.4, 9.9], "r²SCAN+rVV10": {"moments_and_shares": "within VASP's atomic spheres", "nearest_atoms_of_the_replaced_atom_Å": {"Se": [2.64, 2.64, 2.64, 2.65]}, "by_charge": {"+2": {"no_atom_moved_in_this_functional": true, "nearest_atoms_Å": {"Se": [2.68, 2.69, 2.69, 2.69]}, "guest_off_its_site_Å": 0.02, "largest_move_of_a_host_atom_Å": 0.11, "the_cell's_moment_μB": 0, "highest_filled_orbital": {"eV": -0.28, "percent_on_the_guest": 0}, "lowest_empty_orbital": {"eV": 0.42, "percent_on_the_guest": 22}}, "+1": {"no_atom_moved_in_this_functional": true, "nearest_atoms_Å": {"Se": [2.79, 2.79, 2.8, 2.8]}, "guest_off_its_site_Å": 0.02, "largest_move_of_a_host_atom_Å": 0.16, "the_cell's_moment_μB": 1, "moment_on_the_guest_μB": 0.1, "highest_filled_orbital": {"eV": 0.19, "percent_on_the_guest": 19}, "lowest_empty_orbital": {"eV": 0.6, "percent_on_the_guest": 20}}, "0": {"no_atom_moved_in_this_functional": true, "nearest_atoms_Å": {"Se": [2.88, 2.89, 2.89, 2.89]}, "guest_off_its_site_Å": 0.14, "largest_move_of_a_host_atom_Å": 0.39, "the_cell's_moment_μB": 0, "highest_filled_orbital": {"eV": 0.46, "percent_on_the_guest": 18}, "lowest_empty_orbital": {"eV": 2.21, "percent_on_the_guest": 2}}}}, "HSE06": {"moments_and_shares": "Hirshfeld's and Voronoi's, in our DFT code", "nearest_atoms_of_the_replaced_atom_Å": {"Se": [2.64, 2.64, 2.64, 2.65]}, "by_charge": {"+2": {"nearest_atoms_Å": {"Se": [2.65, 2.65, 2.65, 2.66]}, "guest_off_its_site_Å": 0.02, "largest_move_of_a_host_atom_Å": 0.11, "the_cell's_moment_μB": 0, "highest_filled_orbital": {"eV": -0.31, "percent_on_the_guest": 0}, "lowest_empty_orbital": {"eV": 1.12, "percent_on_the_guest": 18}}, "+1": {"nearest_atoms_Å": {"Se": [2.77, 2.77, 2.77, 2.77]}, "guest_off_its_site_Å": 0.03, "largest_move_of_a_host_atom_Å": 0.14, "the_cell's_moment_μB": 1, "moment_on_the_guest_μB": 0.11, "highest_filled_orbital": {"eV": 0.39, "percent_on_the_guest": 15}, "lowest_empty_orbital": {"eV": 1.17, "percent_on_the_guest": 16}}, "0": {"no_atom_moved_in_this_functional": true, "nearest_atoms_Å": {"Se": [2.88, 2.89, 2.89, 2.89]}, "guest_off_its_site_Å": 0.14, "largest_move_of_a_host_atom_Å": 0.39, "the_cell's_moment_μB": 0, "highest_filled_orbital": {"eV": 0.55, "percent_on_the_guest": 13}, "lowest_empty_orbital": {"eV": 2.74, "percent_on_the_guest": 2}}}}, "DD-RSH-CAM": {"moments_and_shares": "Hirshfeld's and Voronoi's, in our DFT code", "nearest_atoms_of_the_replaced_atom_Å": {"Se": [2.64, 2.64, 2.64, 2.65]}, "by_charge": {"+2": {"nearest_atoms_Å": {"Se": [2.64, 2.64, 2.64, 2.65]}, "guest_off_its_site_Å": 0.02, "largest_move_of_a_host_atom_Å": 0.11, "the_cell's_moment_μB": 0, "highest_filled_orbital": {"eV": -0.32, "percent_on_the_guest": 0}, "lowest_empty_orbital": {"eV": 1.64, "percent_on_the_guest": 19}}, "+1": {"nearest_atoms_Å": {"Se": [2.75, 2.75, 2.75, 2.76]}, "guest_off_its_site_Å": 0.03, "largest_move_of_a_host_atom_Å": 0.13, "the_cell's_moment_μB": 1, "moment_on_the_guest_μB": 0.12, "highest_filled_orbital": {"eV": 0.53, "percent_on_the_guest": 17}, "lowest_empty_orbital": {"eV": 1.71, "percent_on_the_guest": 17}}, "0": {"no_atom_moved_in_this_functional": true, "nearest_atoms_Å": {"Se": [2.88, 2.89, 2.89, 2.89]}, "guest_off_its_site_Å": 0.14, "largest_move_of_a_host_atom_Å": 0.39, "the_cell's_moment_μB": 0, "highest_filled_orbital": {"eV": 0.67, "percent_on_the_guest": 14}, "lowest_empty_orbital": {"eV": 3.27, "percent_on_the_guest": 2}}}}}, "structure": {"host": {"relaxed_in": "r²SCAN+rVV10", "relaxed_by": "our DFT code", "cell": {"a": 4.316, "c": 7.043}, "sites": [["Cd", "2b", "1/3", "2/3", 0], ["Se", "2b", "1/3", "2/3", 0.3757]], "starting_structure": "a measured one from the Crystallography Open Database"}, "defect_in_r²SCAN+rVV10": {"supercell_vectors_Å": [[8.633, 0.0, -7.043], [-4.316, 7.476, -7.043], [4.316, 7.476, 7.043]], "the_16_nearest_atoms_from_the_guest_by_charge_Å": {"+2": [["Se", -2.19, -1.28, -0.87], ["Se", -0.02, 2.54, -0.87], ["Se", 2.19, -1.28, -0.88], ["Se", 0.01, 0.01, 2.69], ["Cd", -2.22, -1.28, 3.54], ["Cd", 0.01, 2.49, -3.6], ["Cd", 2.22, 3.78, 0.05], ["Cd", -2.16, -1.23, -3.6], ["Cd", 4.38, 0.04, 0.04], ["Cd", -4.38, 0.04, 0.05], ["Cd", 2.16, -1.26, -3.61], ["Cd", 2.24, -1.29, 3.54], ["Cd", -0.01, 2.58, 3.55], ["Cd", 2.14, -3.83, 0.05], ["Cd", -2.15, -3.84, 0.05], ["Cd", -2.26, 3.77, 0.05]], "+1": [["Se", 0.0, 2.64, -0.91], ["Se", -2.28, -1.33, -0.91], ["Se", 2.29, -1.32, -0.91], ["Se", 0.02, 0.01, 2.8], ["Cd", -2.16, -1.25, -3.58], ["Cd", 0.02, 2.51, -3.58], ["Cd", -2.19, -1.27, 3.56], ["Se", 0.01, 0.0, -4.38], ["Cd", 2.18, -1.25, -3.58], ["Cd", 2.21, 3.78, 0.03], ["Cd", -4.38, 0.02, 0.03], ["Cd", -2.22, 3.78, 0.05], ["Cd", 4.38, 0.02, 0.04], ["Cd", -2.16, -3.81, 0.04], ["Cd", 2.17, -3.81, 0.03], ["Cd", 0.01, 2.56, 3.56]], "0": [["Se", 2.43, -1.25, -0.92], ["Se", 0.11, 2.73, -0.94], ["Se", 0.12, 0.06, 2.89], ["Se", -2.35, -1.37, -0.98], ["Cd", -2.1, -3.76, 0.07], ["Cd", -4.31, 0.06, 0.01], ["Cd", -2.08, -1.2, -3.58], ["Cd", -2.07, -1.19, 3.61], ["Se", 0.11, 0.07, -4.33], ["Cd", -2.06, 3.83, 0.06], ["Cd", 2.29, -3.71, 0.0], ["Cd", 2.31, -1.18, -3.54], ["Cd", 0.12, 2.6, -3.56], ["Cd", 2.31, -1.2, 3.6], ["Cd", 0.13, 2.59, 3.61], ["Cd", 2.29, 3.82, 0.0]]}}}, "notes": {"on all the methods": ["Charges from +2 to 0 were calculated, in a supercell of 48 atoms whose images lie 11.1 Å apart. There, at one mean-value k-point, away from Γ, VASP relaxed 32 defect structures with PBEsol, and then, with r²SCAN+rVV10, the best at each charge that the defect held. A relaxation stops, often at its first step in the second functional, once it is predicted to gain under 4 meV more in the first or 8 meV in the second (16 after its first step), and that gain is counted. One that runs out of steps may have up to 50 meV left. The size correction (after Kumagai and Oba) uses a static permittivity of 9.4 to 10.0 by axis. Of the structures in PBEsol, 20 began from random distortions, at charges of +2, +1 and 0. Where PBEsol left other forms near the best there, the lowest few were relaxed in r²SCAN+rVV10 too. That stage found no clearly lower state that is counted.", "Only the nearest neighbours are listed, so longer bonds may be left out.", "Every value leaves out spin–orbit coupling, which in r²SCAN+rVV10 narrows the host's gap by 0.12 eV (11%).", "The host was relaxed with its symmetry kept. On a coarser k-mesh that both codes took, VASP's gap with the supercell's PAW files differs from our DFT code's in HSE06 by −0.005 eV (−0.3%), and in DD-RSH-CAM by +0.011 eV (+0.5%).", "DD-RSH-CAM's share of exact exchange comes from the electronic permittivity in r²SCAN, and wasn't made self-consistent. Fitted to the screening in the random-phase approximation on r²SCAN's bands, its inverse range is 1.19 Å⁻¹.", "The search can still miss a lower structure. In 91 settled defects of a random sample, twelve further random starting structures at each charge that they held lowered the least energy at some Fermi level by over 0.1 eV in 11, in r²SCAN's first supercell. The median of those falls was 0.4 eV (17% of the gap), and the largest 1.9 eV. Counting unstable charges too, 27 of 424 states fell by over 0.1 eV. This record's values include no such further random structures.", "To scale any error here, 0.1 eV is 6.3% of this crystal's gap in HSE06. The tests and other runs of ours that the methods' notes cite mostly used earlier builds of the programs."], "on r²SCAN+rVV10": ["Aligned by the mean electrostatic potential, HSE06's valence-band top lies 0.29 eV below r²SCAN+rVV10's, and its conduction-band bottom 0.22 eV above r²SCAN+rVV10's, whose gap is 1.07 eV with the supercell's settings. Unless it is said below, a deep level stays put while those edges move, so its depth changes by that edge's shift.", "With r²SCAN+rVV10, VASP also relaxed the states that are stable or nearly so in a larger supercell, of 96 atoms whose images lie 14.1 Å apart, and corrected them likewise. That changed their energies by +0.03 eV at +2, 0.00 eV at +1 and −0.02 eV at 0. In that cell they and the perfect crystal were last relaxed with four k-points in place of one, which by itself changed their energies by up to 0.01 eV. The results include those changes, while the structures and the relaxation that follows a capture are the first cell's. Any other charge takes the change of the nearest one that was repeated. Counting from the valence-band top, the first cell alone gave (+2/+1) at 0.19 eV; (+1/0) at 0.67 eV.", "At a charge of +2, it has 4 Se at 2.69 Å, where Cd had 4 Se at 2.64 Å. At a charge of +1, with one unpaired electron and 86% of the atoms' spin on four Se and one Pb, it has 4 Se at 2.80 Å, where Cd had 4 Se at 2.64 Å. At a charge of 0, it has 4 Se at 2.89 Å, where Cd had 4 Se at 2.64 Å.", "At a charge of +1 the defect can capture an electron from the conduction-band bottom, which frees 0.93 eV. The atoms then move, by 3.6 amu^½ Å in mass-weighted distance, and give 0.28 eV to phonons, so the emission peaks at 0.66 eV. Of that relaxation, 0.09 eV is the correction for the cell's size, mostly for the ions' polarisation beyond it. The motion and its forces are only those within the cell. By the forces that set off that motion, the phonons' mean energy is 20 meV, and so the Huang–Rhys factor is 14. That makes the band 0.18 eV wide at half its height in the cold, and 0.29 eV at 300 K. The two states' parabolas cross 0.39 eV up, which is the classical barrier to capture without light. Any error in HSE06's gap passes into these energies. Stiff modes rule the phonons' mean energy, so the Huang–Rhys factor is a lower bound. In our tests of an earlier version of this method in GaN, emission peaks were 0.15 to 0.9 eV too low, or 4 to 26% of its gap.", "Spin–orbit coupling is left out, and could move a level in the 6p shell of Pb by half an eV or more, though hardly one in its 6s shell. No run was made at a negative charge, since the search stops where PBEsol shows no level of the defect's own for more electrons, so such a state isn't ruled out. That near the valence-band top, and at so high a charge, (+2/+1) may not lie in the gap at all, given the error of the correction for the cell's size.", "The level (+2/+1) lies inside r²SCAN's own valence band, and would leave the gap if it moved with that edge to HSE06's.", "The chemical potentials rest on energies at 0 K in r²SCAN+rVV10, by our DFT code, of the elements, the host and any competing phases, each relaxed within its symmetry and searched for lower magnetic states in small cells. Those phases were picked from lists of known and predicted crystals by earlier calculations and learned potentials' estimates, so one may have been missed. Unmeasured cells that seem to be only the host with a little of the guest weren't counted.", "The formation energy depends only on the difference between the two chemical potentials, and other pairs may give the same."], "on HSE06": ["Our DFT code then relaxed the perfect cell and three of the defect's structures in HSE06, on the same lattice but without dispersion forces. The perfect cell's atoms hardly moved. The valence-band top and the gap of 1.58 eV are HSE06's by our DFT code for the crystal's own cell, whose atoms were relaxed likewise, but on a k-mesh and with its symmetry kept. That hardly changed the gap.", "At each structure's end our DFT code searched for a lower electronic state, with the net spin free. The atoms were held in that search, so it can miss a state that is lower only once they have moved. For the states that count it found none more than 0.03 eV lower.", "With r²SCAN+rVV10, VASP also relaxed the states that are stable or nearly so in a larger supercell, of 96 atoms whose images lie 14.1 Å apart, and corrected them likewise. That changed their energies by +0.03 eV at +2, 0.00 eV at +1 and −0.02 eV at 0. In that cell they and the perfect crystal were last relaxed with four k-points in place of one, which by itself changed their energies by up to 0.01 eV. HSE06 wasn't run in that cell, and its energies at those charges are given the same changes. Any other charge takes the change of the nearest one that was repeated.", "As the Fermi level rises through the gap, the defect's charge goes from +2 to +1, then 0. (+2/+1) lies 0.26 eV above the valence-band top and 1.33 eV below the conduction-band bottom. (+1/0) lies 0.67 eV above the valence-band top and 0.91 eV below the conduction-band bottom. No negative state was found to be stable in the gap.", "Counting from the valence-band top, the study from r²SCAN+rVV10's energies, in the same gap, has (+2/+1) at 0.16 eV; (+1/0) at 0.65 eV.", "At a charge of +2, it has 4 Se at 2.65 Å, where Cd had 4 Se at 2.64 Å. At a charge of +1, with one unpaired electron and 82% of the atoms' spin on four Se and one Pb, it has 4 Se at 2.77 Å, where Cd had 4 Se at 2.64 Å. At a charge of 0, it has 4 Se at 2.89 Å, where Cd had 4 Se at 2.64 Å.", "The defect's own relaxation in HSE06 gained 0.03 eV at +2, 0.01 eV at +1 and 0.00 eV at 0.", "At a charge of +1 the defect can capture an electron from the conduction-band bottom, which frees 0.91 eV. The atoms then move, by 3.7 amu^½ Å in mass-weighted distance, and give 0.36 eV to phonons, so the emission peaks at 0.55 eV. Of that relaxation, 0.09 eV is the correction for the cell's size, mostly for the ions' polarisation beyond it. The motion and its forces are only those within the cell. By the forces that set off that motion, the phonons' mean energy is 21 meV, and so the Huang–Rhys factor is 17. That makes the band 0.21 eV wide at half its height in the cold, and 0.33 eV at 300 K. The two states' parabolas cross 0.21 eV up, which is the classical barrier to capture without light. Any error in HSE06's gap passes into these energies. Stiff modes rule the phonons' mean energy, so the Huang–Rhys factor is a lower bound. This hybrid's light, as it's calculated here, wasn't checked against measurement.", "Spin–orbit coupling is left out, and could move a level in the 6p shell of Pb by half an eV or more, though hardly one in its 6s shell. No run was made at a negative charge, since the search stops where PBEsol shows no level of the defect's own for more electrons, so such a state isn't ruled out. That near the valence-band top, and at so high a charge, (+2/+1) may not lie in the gap at all, given the error of the correction for the cell's size."], "on DD-RSH-CAM": ["Our DFT code then relaxed the perfect cell and three of the defect's structures in DD-RSH-CAM, on the same lattice but without dispersion forces. The perfect cell's atoms hardly moved. The valence-band top and the gap of 2.10 eV are DD-RSH-CAM's by our DFT code for the crystal's own cell, whose atoms were relaxed likewise, but on a k-mesh and with its symmetry kept. That hardly changed the gap. DD-RSH-CAM's share of exact exchange falls from 100% at short range to 16% at long range, which is the inverse of the crystal's electronic permittivity, and is half way between at 0.4 Å.", "At each structure's end our DFT code searched for a lower electronic state, with the net spin free. The atoms were held in that search, so it can miss a state that is lower only once they have moved. For the states that count it found none more than 0.03 eV lower.", "With r²SCAN+rVV10, VASP also relaxed the states that are stable or nearly so in a larger supercell, of 96 atoms whose images lie 14.1 Å apart, and corrected them likewise. That changed their energies by +0.03 eV at +2, 0.00 eV at +1 and −0.02 eV at 0. In that cell they and the perfect crystal were last relaxed with four k-points in place of one, which by itself changed their energies by up to 0.01 eV. DD-RSH-CAM wasn't run in that cell, and its energies at those charges are given the same changes. Any other charge takes the change of the nearest one that was repeated.", "No negative state was found to be stable in the gap.", "Counting from the valence-band top, the study from r²SCAN+rVV10's energies, in HSE06's gap of 1.6 eV, has (+2/+1) at 0.16 eV; (+1/0) at 0.65 eV. That puts (+2/+1) 1.43 eV and (+1/0) 0.93 eV below HSE06's conduction-band bottom.", "At a charge of +2, it has 4 Se at 2.64 Å, where Cd had 4 Se at 2.64 Å. At a charge of +1, with one unpaired electron and 83% of the atoms' spin on four Se and one Pb, it has 4 Se at 2.75 Å, where Cd had 4 Se at 2.64 Å. At a charge of 0, it has 4 Se at 2.89 Å, where Cd had 4 Se at 2.64 Å.", "The defect's own relaxation in DD-RSH-CAM gained 0.05 eV at +2, 0.01 eV at +1 and 0.00 eV at 0.", "The atoms then move, by 3.8 amu^½ Å in mass-weighted distance, and give 0.41 eV to phonons, so the emission peaks at 0.70 eV. Of that relaxation, 0.09 eV is the correction for the cell's size, mostly for the ions' polarisation beyond it. The motion and its forces are only those within the cell. By the forces that set off that motion, the phonons' mean energy is 22 meV, and so the Huang–Rhys factor is 19. That makes the band 0.22 eV wide at half its height in the cold, and 0.35 eV at 300 K. The two states' parabolas cross 0.30 eV up, which is the classical barrier to capture without light. Any error in DD-RSH-CAM's gap passes into these energies. Stiff modes rule the phonons' mean energy, so the Huang–Rhys factor is a lower bound. This hybrid's light, as it's calculated here, wasn't checked against measurement.", "Spin–orbit coupling is left out, and could move a level in the 6p shell of Pb by half an eV or more, though hardly one in its 6s shell. No run was made at a negative charge, since the search stops where PBEsol shows no level of the defect's own for more electrons, so such a state isn't ruled out."]}, "run_times": ["HSE06 single point, with a search for lower states, in our DFT code, 2 runs (48 atoms): 189 to 262 s each on 8 vCPUs (AMD EPYC, Intel Xeon).", "HSE06 relaxation, with a search for lower states, in our DFT code, 4 runs (48 atoms): 92 to 771 s each on 8 vCPUs (AMD EPYC, Intel Xeon).", "HSE06 band edges of the host in our DFT code (4 atoms): 6 s on 16 vCPUs (AMD EPYC).", "HSE06 relaxation of the host's own cell in our DFT code (4 atoms): 55 s on 8 vCPUs (Intel Xeon).", "DD-RSH-CAM single point, with a search for lower states, in our DFT code, 2 runs (48 atoms): 101 to 236 s each on 8 vCPUs (AMD EPYC).", "DD-RSH-CAM relaxation, with a search for lower states, in our DFT code, 4 runs (48 atoms): 107 to 1,784 s each on 8 vCPUs (AMD EPYC, Intel Xeon).", "DD-RSH-CAM band edges of the host in our DFT code (4 atoms): 9 s on 16 vCPUs (AMD EPYC).", "DD-RSH-CAM relaxation of the host's own cell in our DFT code (4 atoms): 51 s on 8 vCPUs (Intel Xeon).", "HSE06 single point of a reference in our DFT code, 2 runs (1 to 2 atoms): 15 to 17 s each on 8 vCPUs (AMD EPYC).", "r²SCAN+rVV10 single point, with a search for lower states, in our DFT code, 4 runs (48 atoms): 43 to 165 s each on 8 vCPUs (AMD EPYC, Intel Xeon).", "r²SCAN+rVV10 single point of a reference in our DFT code, 2 runs (1 to 2 atoms): 4 s each on 8 vCPUs (AMD EPYC).", "G₀W₀ of the host in our DFT code (4 atoms): 16 s on 16 vCPUs (AMD EPYC).", "G₀W₀ of a doped supercell in our DFT code, 2 runs (48 atoms): 106 to 377 s each on 16 vCPUs (AMD EPYC, Intel Xeon)."]}